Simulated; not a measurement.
{"formula": "TiTaPd6", "space_group": "P4/mmm", "property": "magnetic ground state among collinear orders", "method": {"name": "r²SCAN", "program": "dft", "known_error": "On metals with no moment on V to Ni or in an f shell in our tests, it told rightly whether a magnet has a net moment or is an antiferromagnet in 4 of 7, gave moments to 7 of 18 that have no magnetic order, and made weak magnets' moments several times too large. Its competing phases and elements may have used any of our builds. Put on one zero, their energies agreed within 0.13 meV per atom in nine of ten, but about one magnetic run in fifty ended in another state."}, "notes": ["The moments are spins alone, and a site's is that within a sphere whose radius is about 0.4 of its atom's shortest bond.", "The values with spin–orbit coupling rest on a further run, with no atom moved and the spins started along c. All the others leave it out.", "r²SCAN can give a metal moments that are too large, or that the real one lacks, and can choose the wrong order."], "caution": "Some of these results are doubtful; see the notes after them.", "values": {"magnetic_order": "antiferromagnetic", "kind_of_order_is_decided_in_this_method": false, "net_moment_μB_per_formula_unit": 0.0, "site_moments_μB": {"Ti": [0.76, -0.76]}, "with_spin_orbit": {"sizes_of_spin_moments_μB": {"Ti": 0.73}}, "without_it_on_the_same_k_points": {"sizes_of_spin_moments_μB": {"Ti": 0.75}}, "list_of_orders": [{"order": "spins opposed in all of the Ti–Ti pairs at 3.91 Å and none at 5.55 Å", "energy_meV_per_magnetic_atom": -8.4}, {"order": "the ground state's order (spins opposed in none of the Ti–Ti pairs at 3.91 Å and all at 5.55 Å)", "energy_meV_per_magnetic_atom": -8.2}, {"order": "parallel spins", "energy_meV_per_magnetic_atom": 0}, {"order": "spins opposed in none of the Ti–Ti pairs at 3.91 Å and half at 5.55 Å", "energy_meV_per_magnetic_atom": 3.9}]}, "structure": {"cell": {"a": 5.551, "c": 3.912}, "sites": [["Ti", "1a", 0, 0, 0], ["Ta", "1c", 0.5, 0.5, 0], ["Pd", "2f", 0, 0.5, 0], ["Pd", "4k", 0.2514, 0.2514, 0.5]], "relaxed_in": "r²SCAN", "starting_structure": "a calculated one from the Alexandria database"}, "ground_state": {"method": "r²SCAN", "program": "dft", "energy_above_hull_meV_per_atom": 73}, "notes_on_the_results": {"notes": ["By their coarse meshes of k-points, the list's energies can be several meV off.", "The magnetic order is undecided, since the lowest states are too close to rank with confidence. One of them has a net moment of 1.1 μB per formula unit, and the values are for another. Spins are parallel out to 3.91 Å, and opposed in all of the Ti–Ti pairs at 5.55 Å and in all at 6.79 Å. The spins form alternating (110) layers, 3.9 Å apart.", "This is the lowest state found from seven collinear starts. The list's distances and energies, per Ti, are from rougher runs with fewer k-points, on the structure relaxed from parallel spins. With the full k-points, and relaxed only where that promised a gain, this state lies 3.5 meV per Ti below parallel spins. Relaxing this order promised next to no gain, so its structure is the one to which the parallel start relaxed. The order that is lowest in the list has no final run to set against this one, so the pattern of the opposed spins is in doubt. The list leaves out further states, from +4.0 up."]}}